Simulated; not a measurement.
{"film": "W", "face": "W(110)", "precursor": "WCl5", "co_reactants": ["Al(CH3)3"], "about": "A calculated cycle of thermal atomic layer deposition (ALD), in growth on one face of the film itself, so it says nothing of nucleation on another material. Its values are calculated, and use a measurement only where they say so. The precursor and the process may never have been tried, and volatility wasn't calculated. * marks an adsorbed species, (g) a gas and (s) a solid. Formulas show which atoms are joined, and no multiple bonds.", "caveat": "In rev-vdW-DF2's tests of this slab with Cl, CO and an adatom, a finer k-mesh than the energies' moved an energy of adsorption by up to 0.04 eV (2.1%), a wider cell (where the site was the same) by 0.010 eV (0.5%), and more held layers by 0.02 eV (0.8%), where the percentages are of those energies' mean size.", "series": ["Thermal ALD on W(110) with Al(CH3)3, in which the metal's precursor changes", "Thermal ALD on W(110) from WCl5, in which the co-reactant changes", "Thermal ALD from WCl5 and Al(CH3)3, in which the film or its face changes"], "conditions": "WCl5 at 10 Pa for 2 s, then Al(CH3)3 at 100 Pa for 10 s, each followed by 5 s in vacuum. Single Al(CH3)3 units are in equilibrium with larger molecules, which are taken to land as such units with no barrier.", "method": {"slab": "The slab was cut from the crystal at rev-vdW-DF2's lattice (a = 3.172 Å), and is 6.7 Å thick, with its lowest 50% of atoms held.", "dft": "Plane-wave PAW DFT in our DFT code. Each adsorbed fragment and each step was calculated alone on a slab about 11 to 14 Å wide. Learned potentials proposed poses and paths, and rev-vdW-DF2 gave the structures and the adsorbates' harmonic vibrations. r²SCAN+rVV10, optB88-vdW and RPBE are single points on those. optB88-vdW is close kin to rev-vdW-DF2, so their agreement shows little. RPBE has no dispersion, and can leave a molecule unbound on those structures, which acts as a false barrier to its landing, so its kinetics means little for bulky precursors.", "network": "The steps were listed by rule: the loss of each ligand, the scissions of small fragments, chosen transfers of H and of ligands, and the ways to volatile products. A step outside that list may be faster. A metal complex or silane that any of our cycles doses is taken only in the pose in which it lands, even where a step makes it on the face. Some have a form that is lower by 0.2 to about 2 eV, so such a step can be far too slow. No step here joins C* to C2*, which can matter. The co-reactant by itself runs on all this cycle's steps, which depend on the precursor's ligands, so its own deposit, and whether growth counts as self-limited, can differ greatly between cycles on one face.", "rates": "Harmonic transition-state theory, on the adsorbates' own modes less a saddle's lowest, with those under 50 cm⁻¹ raised to that, and ideal gases with their full entropy. There's no tunnelling, and equivalent paths count once. Diffusion and a molecule's landing in its adsorbed state are assumed to have no barrier. An atom joins or leaves a solid, with no barrier, as a bare adatom. On a flat face a lone one usually lies well above the solid, so the last ligand may leave more easily at a real step or island. A metal atom can also do so with one of the face's O, as at a kink, and in a further run with one halogen. Either can give etching, which may or may not be real. Where DFT's layers of a compound film's own elements, or of Al or Zn, gather into islands, atoms also pass straight between those and the solids, which can speed etching as well as growth, though a step's values are a lone adatom's. Other atoms first have to leave theirs.", "simulation": "Our own mean-field rate equations, with 15 sites a nm² and nothing fitted to measurements, ran from the clean face for up to 100 cycles. Residues can go on building up for thousands, so even a growth that isn't marked as still changing may later fall, or stop. By-products never return, one with a metal, Si or B but no C or H leaves no faster than its vapour pressure in that functional allows (where it isn't also a reactant, and the calculated solids and 100 Pa of O2 can make it up; RPBE's is often many powers of ten above the others', and can give false etching), and the face keeps its structure. In a cycle, residues stay on top and block the face, and a solid that their chemical potentials favour is only noted. The precursor was also run by itself, on the steps that all its cycles on this face share, and once more with its metal's carbides, nitrides, oxides and phosphides free to grow and one atomic layer of the film within reach. Any carbon of its own can also become graphite, with no barrier, in a third such run, and in no other. In those three its own O, and its N except on a nitride, are crowded as its other fragments are. No other solid has a surface of its own, so the model can miss the growth of an oxide that ends a real window. The cycles ended sooner only where they repeated exactly, or were very slow to integrate. Any others are marked as still changing if their deposit varied by over 5% plus 0.005 atoms a nm² in the last 30, unless they swing. A swing's mean can depend on the time steps. Bare foreign adatoms that are under 1e-20 a site name no solid, unless the face also holds islands of them, or bare carbon chains.", "crowding": "A fragment's binding weakens as in DFT's layers of it, or of one with the same two or more atoms other than H, and steeply beyond the densest, which a small cell can make too sharp for a large ligand. Any other, and NH3, is raised by the layer's spreading pressure times its van der Waals footprint, and if it's volatile by at most its binding. Any attraction in DFT's layers is left out, unless single atoms gather into islands. A gas with a calculated vapour pressure counts as volatile above 1e-4 Pa, a sharp switch that can itself start or stop the growth. Only this cycle's own layers lend their curves, so another cycle on this face may crowd the same fragment differently. A molecule that may lie on top of the layer takes almost no room, so one that evaporates slowly can pile up past a layer. A metal complex's saddle is raised as its reactants are, and any other by the mean of its two sides. There are no hydrogen bonds between unlike species, so NH3 and H2O are hindered too much. In 5678 of our rev-vdW-DF2 calculations of a fragment or a saddle in a layer of another, made after this rule was chosen, the mean rise was 0.52 eV, and 0.80 eV by this rule, whose mean error was 0.50 eV (77% of the rises' mean size). 40% of those layers were of O, CO, Cl or F, and 75% on pure metals. A full layer can jam, since a step's products need their whole size in it, which can give a false lack of growth. Growth can be very sensitive to those sizes: making one residue 7% smaller cut one cycle's a hundredfold, and giving fragments that differ only in H their own sizes, in place of one, moved some onsets by over 200 K, in several functionals alike. The model also assumes that H crowds only H, that bare metal atoms crowd only each other, that a co-reactant's own O, N, halogen, Si, B, Al or Zn species crowd only each other (but for O beside a halide or oxide precursor), and that all the rest crowd each other. In DFT's layers those groups do crowd each other. The assumption stands in for a real layer's defects and for reactions on top of it, so the groups' amounts can add up to more than a real face holds. One further run has a single group."}, "checks_against_measurements": ["This model missed our pass mark against published processes (70% of each outcome right, and temperatures within 50 K, better than guessing their median and 75% in order). So did an earlier version, whose cases guided its changes. It ran at its own doses, on flat faces, and is fitted to no case, but wasn't built blind to any. Growth counted, self-limited or not, at any temperature that the paper tried, unless one foreign solid stayed favoured. The figures are rev-vdW-DF2's. Its new cases are too few for a pass. Of 6 processes that grew the metal, it grew it in 3, but all of those are just old cases with one more dose. In 6 that grew an oxide or a nitride, it grew no metal, but nothing else either. For 7 precursors, its temperatures of decomposition were a mean 219 K from the published ones (42% of the absolute temperature; +162 K with its sign), or 120 K (23%; +40 K) if their carbon can become graphite, against 85 K for guessing their median. Many of the published ones are only upper bounds, and one is disputed. On the old cases, which are no test of the changes, it grew the metal in 19 of the 24 that did (RPBE in 4, and rev-vdW-DF2 in 2 if every adsorbate crowds every other), and wrongly in 3 of the 11 that didn't. It was off by 78 K (16%; +58 K) in 18 lowest reported temperatures of growth, against 47 K for guessing, and by 267 K (50%; +255 K) in 8 of decomposition, or 126 K (24%; +37 K) with graphite, against 86 K. Temperatures outside 50 to 650 °C count as those ends, and without graphite 9 of the 15 precursors didn't decompose below 650 °C. Most of the processes that grew the metal burn the ligands of Ru, Rh or Ir, and none confirms the model's growth from a chloride, or of a silicide or an aluminide.", "The model also missed our pass mark on published processes for Co, Cu, Ni, Pt, W and four nitrides, with no silicide or aluminide among them. They were listed beforehand, but the model was then changed after runs on closely related cycles, and a few weren't calculated. In rev-vdW-DF2 it grew the metal in 13 of 15 that did (7 if every adsorbate crowds every other, and 4 in RPBE), though two of those were only a Cu precursor's own decomposition. The count stayed at 13 until more of nitrogen's steps were added, which made it 14, but that came after these results had been seen, so the gain is no test. It grew the metal in just 2 of 12 more that had been set aside as poorer tests. It grew a conducting nitride in 2 of 10 that did, and only from 450 °C. Of 28 that gave an oxide, another nitride or nothing, it wrongly grew the conductor in 11 (4 with that crowding), and nothing in 14. With O₂ or O₃ as the only co-reactant, all 12 processes of Co, Cu, Ni and W really gave oxides, but it gave the metal in 7. It was off by a mean 122 K (23% of the absolute temperature; +89 K with its sign) in 11 lowest reported temperatures of growth, most of all on the nitrides, against 79 K for guessing their median. In 11 temperatures of decomposition, many only bounds and none on Cu or Ni, it was off by 264 K (51%; +264 K), or 135 K (26%; +84 K) with graphite, against 66 K. Those figures count as 650 °C the 2 that didn't grow below that, and the 7 that didn't decompose (1 with graphite).", "Against the tabulated enthalpies of 26 whole reactions of 12 precursors (halides, carbonyls and RuO₄), for each molecule of precursor, the mean absolute error was 1.57 eV (47% of the mean size) in rev-vdW-DF2, 1.59 (47%) in r²SCAN+rVV10, 1.94 (57%) in optB88-vdW and 1.76 (52%) in RPBE. Every one was too far uphill in every method, so the methods' spread doesn't show this error. VASP repeated three of them in all but RPBE, and was a further 0.05 to 0.36 eV uphill (2% to 13% of the error). In rev-vdW-DF2, 93 differences between them of over 0.3 eV (5.1 on average) were 15% off, and 95% had the right sign. So rev-vdW-DF2 missed our pass mark (0.5 eV and 15%). For 3 that burn two precursors' ligands, the mean absolute error was 5.53 eV (8.9% of the mean size) in rev-vdW-DF2, 4.46 (7.1%) in r²SCAN+rVV10, 5.67 (9.1%) in optB88-vdW and 4.88 (7.8%) in RPBE. So rev-vdW-DF2 missed our pass mark (the same).", "Against 15 barriers of small molecules on Ru, Rh, Ir and NiAl, derived from measurements (three are those of functionals that match molecular beams, one of them RPBE), the mean absolute error was 0.41 eV (46% of the mean size) in rev-vdW-DF2, 0.50 (55%) in r²SCAN+rVV10, 0.35 (39%) in optB88-vdW and 0.16 (18%) in RPBE. On average rev-vdW-DF2 put the 7 from the gas 0.56 eV (77%) too low, the 5 splittings on the surface 0.29 eV (31%) too low and the 3 recombinations 0.28 eV (22%) too high. In rev-vdW-DF2, 29 differences between them of over 0.2 eV (0.87 on average) were 58% off, and 86% had the right sign. So rev-vdW-DF2 missed our pass mark (0.2 eV and 25%, with differences under 50% off and 85% right in sign). RPBE met it. Trends between faces are barely tested. No measured case had a halogen, a precursor or a large ligand, or was on Mo or a silicide.", "Against 9 binding energies of H, O and small molecules on Ru, Rh and Ir, derived from measurements, the mean absolute error was 0.33 eV (29% of the mean size) in rev-vdW-DF2, 0.49 (43%) in r²SCAN+rVV10, 0.33 (29%) in optB88-vdW and 0.29 (25%) in RPBE. In rev-vdW-DF2, all of them were too strong. RPBE's error is mostly that of NH₃ and two alkanes, which it binds too weakly or not at all. In rev-vdW-DF2, 7 differences between them of over 0.2 eV (0.61 on average) were 25% off, and 100% had the right sign. So rev-vdW-DF2 missed our pass mark (0.2 eV and 25%, with differences under 50% off and 85% right in sign). Trends between faces are barely tested. No measured case had a halogen, a precursor or a large ligand, or was on Mo or a compound."], "this_network": {"fragments": 39, "steps": {"with a saddle": 44, "with no saddle on their lowest proposed path": 5, "with an estimated top": 10, "dropped, since a fragment of theirs falls apart by itself": 1}, "layers": 10}, "how_steps_are_given": "Each functional's list is the reaction energy and the barrier (electronic, in eV), and log10 of the rate constant per second at 200, 300 and 400 °C. All are for the bare face, and count from reactants that lie apart, so crowding changes them. A rate is the constant times each reactant's coverage, and a landing's is for one site at its dose's pressure. The bonds and the prefactor are rev-vdW-DF2's, and the prefactor goes with the electronic barrier at 300 °C. The lists of fastest steps rank only scissions, chosen transfers and desorption, and not additions or most other reverse steps, which may be faster.", "cycle": {"simulation": "rev-vdW-DF2's at 400 °C", "outcome": "no growth of W, with solid C favoured", "route": "A closed route for one unit of film, which doesn't run at any useful rate. It's pieced together from the commonest steps in any of that simulation's cycles, with a preference for taking up a co-reactant and for ordinary by-products.", "net": {"reaction": "WCl5(g) + 5/3 Al(CH3)3(g) → W(s) + 5/3 AlCl3(g) + 5/4 C2H4(g) + 5/2 CH4(g)", "electronic energy, and free energy at 200, 300 and 400 °C with each gas at 1 bar, in eV": {"rev-vdW-DF2": [-4.71, -5.94, -6.19, -6.43], "r²SCAN+rVV10": [-4.81, -6.04, -6.29, -6.53], "optB88-vdW": [-4.54, -5.77, -6.02, -6.26], "RPBE": [-4.76, -5.99, -6.24, -6.48]}, "agreement": "The functionals agree on the sign at 300 °C, where they differ by up to 0.27 eV, or 4% of its mean size.", "by_other_methods": {"about": "Enthalpy at 298 K, partly from measurement. The gases and the solid's free atoms are in each method, in Gaussians, with rev-vdW-DF2's vibrations. The atoms condense by their elements' measured enthalpies of sublimation (CRC Handbook, 2000), and a compound forms from its elements in rev-vdW-DF2. It has no spin–orbit coupling, whose lowering of a heavy atom would put deposition further downhill. No rate or simulation uses it. Against the tabulated enthalpies of 12 reductions of gaseous halides and oxides by H₂, the mean absolute error was 0.46 eV (20% of the mean size) in ωB97M-V, 0.55 (23%) in ωB97M(2) and 0.35 (15%) in CCSD(T). So ωB97M-V missed our pass mark (0.5 eV and 15%). On the 26 reactions by which the slabs' methods were checked, the mean absolute error was 0.72 eV (21% of the mean size) in ωB97M-V, 0.85 (25%) in ωB97M(2) and 0.32 (9.4%) in CCSD(T). On the 3 that burn ligands, the mean absolute error was 1.68 eV (2.7% of the mean size) in ωB97M-V, 1.68 (2.7%) in ωB97M(2) and 0.32 (2.1%) in CCSD(T) (on the 1 that gave a value). No scored case had Rh or Ir.", "enthalpy_at_25_°C_eV": {"CCSD(T)": -5.65, "ωB97M-V": -5.57, "ωB97M(2)": -5.09}}}, "doses": [{"dose": "WCl5", "sum": "WCl5(g) → W(s) + 5 Cl*", "steps": [{"step": "WCl5(g) → WCl5*", "rev-vdW-DF2": [-5.7, 0.0, 3.6, 3.6, 3.6], "r²SCAN+rVV10": [-6.14, 0.0, 3.6, 3.6, 3.6], "optB88-vdW": [-5.54, 0.0, 3.6, 3.6, 3.6], "RPBE": [-3.6, 0.0, 3.6, 3.6, 3.6]}, {"step": "WCl5* → WCl4* + Cl*, with no saddle by assumption", "note": "Many starts of WCl5* fell apart as they relaxed on the learned potential PET-MAD, so the simulation lets it split and rejoin with no saddle, beside any path that has one. DFT didn't test that.", "reaction_energy_eV": {"rev-vdW-DF2": -0.87, "r²SCAN+rVV10": -0.96, "optB88-vdW": -0.84, "RPBE": -0.74}}, {"step": "WCl4* → WCl3* + Cl*", "note": "In DFT further bonds parted beyond its top.", "rev-vdW-DF2": [-0.52, 0.02, 12.6, 12.6, 12.6], "r²SCAN+rVV10": [-0.58, 0.0, 12.8, 12.8, 12.8], "optB88-vdW": [-0.53, 0.03, 12.5, 12.5, 12.6], "RPBE": [-0.84, 0.07, 12.1, 12.2, 12.3], "bonds_at_the_saddle": "W–Cl 2.79 Å", "log10_prefactor": 12.8}, {"step": "WCl3* → WCl2* + Cl*", "rev-vdW-DF2": [-0.89, 0.41, 8.5, 9.3, 9.8], "r²SCAN+rVV10": [-1.0, 0.43, 8.3, 9.1, 9.6], "optB88-vdW": [-0.84, 0.41, 8.5, 9.3, 9.8], "RPBE": [-0.68, 0.56, 6.9, 7.9, 8.6], "bonds_at_the_saddle": "W–Cl 2.46 Å", "log10_prefactor": 12.8}, {"step": "WCl2* → WCl* + Cl*", "rev-vdW-DF2": [0.08, 0.74, 5.3, 6.7, 7.7], "r²SCAN+rVV10": [-0.05, 0.8, 4.7, 6.2, 7.3], "optB88-vdW": [0.09, 0.75, 5.3, 6.7, 7.7], "RPBE": [-0.1, 0.79, 4.8, 6.3, 7.3], "bonds_at_the_saddle": "W–Cl 3.09 Å", "log10_prefactor": 13.2}, {"step": "WCl* → W* + Cl*", "rev-vdW-DF2": [-0.03, 0.47, 7.5, 8.4, 9.0], "r²SCAN+rVV10": [-0.03, 0.55, 6.6, 7.6, 8.3], "optB88-vdW": [0.03, 0.49, 7.3, 8.2, 8.8], "RPBE": [0.32, 0.77, 4.3, 5.7, 6.7], "bonds_at_the_saddle": "W–Cl 2.92 Å", "log10_prefactor": 12.5}, {"step": "W* → W(s)", "reaction_energy_eV": {"rev-vdW-DF2": -1.3, "r²SCAN+rVV10": -1.36, "optB88-vdW": -1.22, "RPBE": -1.2}}]}, {"dose": "Al(CH3)3", "sum": "5/3 Al(CH3)3(g) + 5 Cl* → 5/3 AlCl3(g) + 5/4 C2H4(g) + 5/2 CH4(g)", "steps": [{"step": "Al(CH3)3(g) → Al(CH3)3*", "times": "5/3", "rev-vdW-DF2": [-1.88, 0.0, 5.0, 4.9, 4.9], "r²SCAN+rVV10": [-2.29, 0.0, 5.0, 4.9, 4.9], "optB88-vdW": [-1.76, 0.0, 5.0, 4.9, 4.9], "RPBE": [-0.6, 0.0, 5.0, 4.0, 3.3]}, {"step": "Al(CH3)3* → Al(CH3)2* + CH3*", "times": "5/3", "rev-vdW-DF2": [-0.66, 0.05, 12.3, 12.4, 12.5], "r²SCAN+rVV10": [-0.7, 0.08, 11.9, 12.2, 12.3], "optB88-vdW": [-0.6, 0.02, 12.6, 12.7, 12.8], "RPBE": [-0.79, 0.0, 13.0, 13.1, 13.1], "bonds_at_the_saddle": "Al–C 2.16 Å", "log10_prefactor": 12.9}, {"step": "Al(CH3)2* → Al(CH3)* + CH3*", "times": "5/3", "note": "Its lowest proposed path had no saddle. Any further barrier is the height of a pose on that path over the lowest one.", "rev-vdW-DF2": [-0.77, 0.0, 13.0, 13.1, 13.1], "r²SCAN+rVV10": [-0.89, 0.0, 13.0, 13.1, 13.1], "optB88-vdW": [-0.66, 0.0, 13.0, 13.1, 13.1], "RPBE": [-0.68, 0.0, 13.0, 13.1, 13.1], "log10_prefactor": 13.1}, {"step": "CH3* → CH2* + H*", "times": "5/2", "rev-vdW-DF2": [-0.43, 0.58, 8.4, 9.3, 10.0], "r²SCAN+rVV10": [-0.52, 0.62, 8.0, 8.9, 9.6], "optB88-vdW": [-0.39, 0.6, 8.1, 9.1, 9.7], "RPBE": [-0.39, 0.62, 8.0, 9.0, 9.7], "bonds_at_the_saddle": "C–H 1.69 Å", "log10_prefactor": 14.4}, {"step": "Al(CH3)* + H* → Al* + CH4*", "times": "5/3", "rev-vdW-DF2": [0.79, 1.96, -7.9, -4.2, -1.7], "r²SCAN+rVV10": [0.98, 2.1, -9.3, -5.4, -2.7], "optB88-vdW": [0.75, 2.0, -8.3, -4.6, -2.0], "RPBE": [0.78, 2.04, -8.6, -4.9, -2.2], "bonds_at_the_saddle": "Al–C 2.14 Å, C–H 1.49 Å", "log10_prefactor": 13.0}, {"step": "2 CH2* → C2H4*", "times": "5/4", "rev-vdW-DF2": [0.39, 1.2, -0.6, 1.7, 3.3], "r²SCAN+rVV10": [0.46, 1.28, -1.5, 1.0, 2.7], "optB88-vdW": [0.36, 1.17, -0.4, 1.9, 3.5], "RPBE": [0.34, 1.18, -0.4, 1.9, 3.5], "bonds_at_the_saddle": "C–C 2.13 Å", "log10_prefactor": 12.2}, {"step": "C2H4* → C2H4(g)", "times": "5/4", "rev-vdW-DF2": [1.88, 1.88, -3.1, 0.4, 2.8], "r²SCAN+rVV10": [2.23, 2.23, -6.9, -2.7, 0.2], "optB88-vdW": [1.7, 1.7, -1.3, 1.9, 4.1], "RPBE": [1.05, 1.05, 5.6, 7.6, 9.0], "log10_prefactor": 16.9}, {"step": "CH3* + H* → CH4*", "times": "5/6", "rev-vdW-DF2": [0.86, 1.56, -2.5, 0.6, 2.7], "r²SCAN+rVV10": [1.15, 1.82, -5.2, -1.7, 0.7], "optB88-vdW": [0.69, 1.47, -1.5, 1.3, 3.3], "RPBE": [0.42, 1.4, -0.8, 2.0, 3.9], "bonds_at_the_saddle": "C–H 1.50 Å", "log10_prefactor": 14.3}, {"step": "CH4* → CH4(g)", "times": "5/2", "rev-vdW-DF2": [0.12, 0.12, 11.3, 11.3, 11.3], "r²SCAN+rVV10": [0.15, 0.15, 11.0, 11.0, 11.1], "optB88-vdW": [0.15, 0.15, 10.9, 11.0, 11.0], "RPBE": [-0.07, 0.0, 13.0, 13.0, 12.7], "log10_prefactor": 12.4}, {"step": "Al* + Cl* → AlCl*", "times": "5/3", "note": "Its top is the highest of several saddles.", "rev-vdW-DF2": [0.16, 0.56, 7.0, 8.1, 8.8], "r²SCAN+rVV10": [0.2, 0.69, 5.6, 6.9, 7.8], "optB88-vdW": [0.08, 0.55, 7.2, 8.2, 8.9], "RPBE": [-0.25, 0.58, 6.9, 8.0, 8.7], "bonds_at_the_saddle": "Al–Cl 2.56 Å", "log10_prefactor": 13.0}, {"step": "AlCl* + Cl* → AlCl2*", "times": "5/3", "rev-vdW-DF2": [0.63, 0.67, 5.9, 7.1, 8.0], "r²SCAN+rVV10": [0.74, 0.79, 4.6, 6.0, 7.1], "optB88-vdW": [0.59, 0.61, 6.5, 7.6, 8.4], "RPBE": [0.81, 0.81, 4.2, 5.7, 6.9], "bonds_at_the_saddle": "Al–Cl 2.55 Å", "log10_prefactor": 13.0}, {"step": "AlCl2* + Cl* → AlCl3*, with no saddle by assumption", "times": "5/3", "note": "Many starts of AlCl3* fell apart as they relaxed on the learned potential PET-MAD, so the simulation lets it split and rejoin with no saddle, beside any path that has one. DFT didn't test that.", "reaction_energy_eV": {"rev-vdW-DF2": 0.33, "r²SCAN+rVV10": 0.37, "optB88-vdW": 0.22, "RPBE": 0.01}}, {"step": "AlCl3* → AlCl3(g)", "times": "5/3", "rev-vdW-DF2": [2.45, 2.45, -9.1, -4.7, -1.7], "r²SCAN+rVV10": [2.73, 2.73, -12.1, -7.2, -3.8], "optB88-vdW": [2.43, 2.43, -8.8, -4.5, -1.5], "RPBE": [1.43, 1.43, 1.9, 4.3, 6.0], "log10_prefactor": 16.9}]}]}, "competing_reactions": {"fastest_steps_of_each_reactant_and_ligand": {"WCl5*": [{"step": "WCl5* → WCl4* + Cl*, with no saddle by assumption", "values": "as above"}, {"step": "WCl5* + Al* → WCl4* + AlCl*", "note": "Its top isn't a converged saddle, but is held where a learned potential's was.", "rev-vdW-DF2": [-0.71, 0.06, 11.9, 12.0, 12.1], "r²SCAN+rVV10": [-0.76, 0.18, 10.6, 10.9, 11.1], "optB88-vdW": [-0.76, 0.03, 12.1, 12.2, 12.2], "RPBE": [-0.99, 0.08, 11.6, 11.8, 11.9], "log10_prefactor": 12.5}, {"step": "WCl5* → WCl4* + Cl*", "rev-vdW-DF2": [-0.87, 0.1, 11.7, 11.9, 12.0], "r²SCAN+rVV10": [-0.96, 0.07, 12.1, 12.2, 12.3], "optB88-vdW": [-0.84, 0.11, 11.6, 11.8, 12.0], "RPBE": [-0.74, 0.13, 11.4, 11.6, 11.8], "bonds_at_the_saddle": "W–Cl 2.78 Å", "log10_prefactor": 12.8}, {"step": "WCl5* → WCl5(g)", "rev-vdW-DF2": [5.7, 5.7, -41.7, -31.3, -24.0], "r²SCAN+rVV10": [6.14, 6.14, -46.4, -35.2, -27.3], "optB88-vdW": [5.54, 5.54, -40.0, -29.9, -22.8], "RPBE": [3.6, 3.6, -19.3, -12.8, -8.3], "log10_prefactor": 18.8}], "Al(CH3)3*": [{"step": "Al(CH3)3* → Al(CH3)2* + CH3*", "values": "as above"}, {"step": "WCl5* + Al(CH3)3* → Al(CH3)3Cl* + WCl4*", "note": "Its top isn't a converged saddle, but is held where a learned potential's was.", "rev-vdW-DF2": [-0.93, 0.18, 11.2, 11.6, 11.9], "r²SCAN+rVV10": [-0.95, 0.27, 10.2, 10.8, 11.2], "optB88-vdW": [-0.9, 0.19, 11.2, 11.6, 11.9], "RPBE": [-0.83, 0.28, 10.2, 10.8, 11.2], "log10_prefactor": 13.2}, {"step": "Al(CH3)3* → Al(CH3)3(g)", "rev-vdW-DF2": [1.88, 1.88, -0.7, 2.8, 5.2], "r²SCAN+rVV10": [2.29, 2.29, -5.1, -0.9, 2.1], "optB88-vdW": [1.76, 1.76, 0.6, 3.8, 6.1], "RPBE": [0.6, 0.6, 12.9, 13.1, 13.1], "log10_prefactor": 19.3}], "CH3*": [{"step": "CH3* → CH2* + H*", "values": "as above"}, {"step": "CH3* → CH3(g)", "rev-vdW-DF2": [2.71, 2.71, -11.5, -6.5, -3.1], "r²SCAN+rVV10": [2.76, 2.76, -11.9, -6.9, -3.4], "optB88-vdW": [2.58, 2.58, -10.0, -5.3, -2.1], "RPBE": [2.09, 2.09, -4.8, -1.1, 1.5], "log10_prefactor": 17.3}]}, "the_precursor_alone": {"about": "One dose and purge of the precursor on the clean face at 400 °C, in rev-vdW-DF2's simulation.", "gases_given_off_less_taken_up_per_nm2": {"WCl5(g)": -5.9, "WCl4(g)": 4.0, "Cl2(g)": 1.4}, "left_on_each_nm2": {"Cl*": 10}, "doubt": "For its gases to leave at 400 °C, the model's crowding has to weaken their binding: WCl4's by at least 2.8 eV and Cl2's by at least 3.4 eV. On a real face they may stay, or react in another way.", "one_of_its_routes": "WCl5(g) → WCl4(g) + Cl*", "steps": [{"step": "WCl5(g) → WCl5*", "values": "as above"}, {"step": "WCl5* → WCl4* + Cl*, with no saddle by assumption", "values": "as above"}, {"step": "WCl4* → WCl4(g)", "rev-vdW-DF2": [5.45, 5.45, -38.6, -28.6, -21.7], "r²SCAN+rVV10": [5.6, 5.6, -40.1, -29.9, -22.8], "optB88-vdW": [5.3, 5.3, -36.9, -27.3, -20.5], "RPBE": [3.36, 3.36, -16.3, -10.2, -6.0], "log10_prefactor": 19.3}]}, "by_thermodynamics": {"about": "Each reactant's most favourable overall reaction by itself or with the film, whatever its rate, among the calculated solids and this network's gases, by rev-vdW-DF2's free energy at 300 °C.", "WCl5": "none", "Al(CH3)3": {"reaction": "13/4 W(s) + Al(CH3)3(g) → 1/4 WAl4(s) + 3 WC(s) + 9/2 H2(g)", "electronic energy, and free energy at 200, 300 and 400 °C with each gas at 1 bar, in eV": {"rev-vdW-DF2": [-0.54, -2.71, -3.0, -3.29], "r²SCAN+rVV10": [-0.1, -2.28, -2.56, -2.85], "optB88-vdW": [-0.28, -2.45, -2.74, -3.03], "RPBE": [0.83, -1.34, -1.63, -1.92]}, "agreement": "The functionals agree on the sign at 300 °C, where they differ by up to 1.37 eV, or 55% of its mean size."}}, "decomposition_in_the_gas": {"method": "Single points in Gaussian bases in our DFT code, on PBE0-D3(BJ) structures, for the single steps that a search with the learned potential OrbMol-v2 found likeliest. Saddles have transition-state theory's rates, and bonds that break without one a ceiling, from rejoining at every collision. The rates are for 10 Pa of the vapour in 100 Pa of N2, and are forward ones alone, so less is lost where the products rejoin. Surfaces, chains and routes of several steps aren't counted, and can be far faster. Against 5 measured rates of silanes' and aluminium alkyls' eliminations at high pressure, the rates were off by a mean factor of 18.1 in ωB97M-V, 19.8 in PBE0-D3(BJ) and 86.0 in r²SCAN-D4. As free-energy barriers, in ωB97M-V, 8 differences between them of over 0.2 eV (0.68 on average) were 29% off, and 100% had the right sign. So ωB97M-V missed our pass mark (tenfold, with differences under 50% off and 85% right in sign). No transition metal's rate was checked, nor the slowing at low pressure. These rates aren't in the simulation.", "WCl5": {"fastest_at_400_°C": "WCl5 → WCl4 + Cl", "log10 of a ceiling on the calculated channels' forward rate per second at 200, 300 and 400 °C": {"ωB97M-V": [-11.3, -6.5, -3.4], "PBE0-D3(BJ)": [-12.7, -7.7, -4.2], "r²SCAN-D4": [-14.1, -8.8, -5.2], "ωB97M(2)": [-12.9, -7.8, -4.4], "CCSD(T)": [-11.7, -6.9, -3.6]}}, "Al(CH3)3": {"fastest_at_400_°C": "Al(CH3)3 → Al(CH3)2 + CH3", "log10 of a ceiling on the calculated channels' forward rate per second at 200, 300 and 400 °C": {"ωB97M-V": [-21.6, -14.8, -9.9], "PBE0-D3(BJ)": [-18.9, -12.6, -8.1], "r²SCAN-D4": [-17.6, -11.4, -7.1], "ωB97M(2)": [-21.1, -14.3, -9.6], "CCSD(T)": [-20.3, -13.7, -9.0]}}}}, "simulated_growth": {"about": "Simulated every 25 °C. Growth is the metal's atoms a nm² in the last cycle, and counts from 0.15. It's unlimited, as in chemical vapour deposition, if it's over 30 or if a dose of the precursor by itself still deposits over a quarter as much after 200 to 1,900 s of it, on the shared steps, which lack any traps or routes that this cycle's add. That deposit may then still be changing, by tenfold or more. What one reactant deposits otherwise is named at about that share, and etching is a net loss of the metal. Such rates assume an endless supply of gas. Self-limited growth needn't be saturated, since the cycle may clear the residues that stop a reactant by itself. A window is where growth is self-limited, the metal's share of the deposit is within 9 at.% of the film's, the precursor doesn't go on depositing with its residues, and no foreign solid is named. One is named only if it's favoured at the end of every dose (in unlimited growth, of the precursor's), among the elements and the incomplete set of compounds, nearly all binary, that were calculated. The face also has to hold over one atom a nm² of each of its foreign elements, even if only in whole ligands, so a solid may be favoured within a window too. Of several, the one that gains most for each of its atoms is named, though another may be more stable. All four functionals put every checked deposition from a halide, a carbonyl or RuO4 too far uphill, by about half of its enthalpy's mean size, so a lack of growth, or etching, may be false even where they agree.", "doubt": "WCl4 leaves as fast as its vapour pressure in the model allows at 125 °C in rev-vdW-DF2; 75 °C in r²SCAN+rVV10; 150 °C in optB88-vdW. That rate is an upper bound, and the pressure can be several powers of ten off, so any etching, onset or end of growth there is unsure.", "rev-vdW-DF2": {"outcomes": {"50 to 650 °C": "no growth of W, with solid C favoured"}, "°C": [100, 150, 200, 250, 300, 350, 400], "W in a cycle": [0, 0, 0, 0, 0, 0, 0], "W from the precursor alone": [0, 0, 0, 0, 0, 0, 0], "at_400_°C_where_the_cycles_give_no_growth": {"left_on_each_nm2": {"C2*": 7.0, "Al(CH3)*": 6.0, "AlCl*": 0.7, "Al*": 0.29}}}, "r²SCAN+rVV10": {"outcomes": {"50 to 650 °C": "no growth of W, with solid C favoured"}, "°C": [100, 150, 200, 250, 300, 350, 400], "W in a cycle": [0, 0, 0, 0, 0, 0, 0], "W from the precursor alone": [0, 0, 0, 0, 0, 0, 0], "at_400_°C_where_the_cycles_give_no_growth": {"left_on_each_nm2": {"C2*": 7.0, "Al(CH3)*": 6.3, "Al(CH3)3Cl*": 0.6, "Al*": 0.47}}}, "optB88-vdW": {"outcomes": {"50 to 650 °C": "no growth of W, with solid C favoured"}, "°C": [100, 150, 200, 250, 300, 350, 400], "W in a cycle": [0, 0, 0, 0, 0, 0, 0], "W from the precursor alone": [0.0057, 0.015, 0, 0, 0, 0, 0], "at_400_°C_where_the_cycles_give_no_growth": {"left_on_each_nm2": {"C2*": 7.0, "Al(CH3)*": 5.1, "AlCl*": 0.7, "Al(CH3)Cl*": 0.21}}}, "RPBE": {"outcomes": {"50 to 650 °C": "no growth of W, with solid C favoured"}, "°C": [100, 150, 200, 250, 300, 350, 400], "W in a cycle": [0, 0, 0, 0, 0, 0, 0], "W from the precursor alone": [0, 0, 0, 0, 0, -0.014, -0.4], "at_400_°C_where_the_cycles_give_no_growth": {"left_on_each_nm2": {"C2*": 7.0, "Al(CH3)*": 2.7, "Al*": 0.99}}}, "rev-vdW-DF2, if every adsorbate crowds every other": {"50 to 125 °C": "no growth of W", "150 to 175 °C": "no growth of W, with solid WCl4 favoured", "200 to 275 °C": "no growth of W, with solid WCl3 favoured", "300 to 500 °C": "no growth of W", "525 to 650 °C": "no growth of W, with solid WC favoured"}, "rev-vdW-DF2, if a metal atom can join or leave the film with one halogen, as at a kink": {"50 to 650 °C": "no growth of W, with solid C favoured"}}, "one_simulated_cycle": {"about": "Cycle 100 of rev-vdW-DF2's simulation at 400 °C, on each nm². Only the largest amounts are given.", "doses": [{"dose": "WCl5", "gases_given_off_less_taken_up": {}, "left_after_its_purge": {"C2*": 7.0, "Al(CH3)*": 6.0, "AlCl*": 0.7, "Al*": 0.29, "Al(CH3)Cl*": 0.28, "Al(CH3)3Cl*": 0.21}}, {"dose": "Al(CH3)3", "gases_given_off_less_taken_up": {"CH3(g)": 0.021, "Al(CH3)3(g)": -0.013}, "left_after_its_purge": {"C2*": 7.0, "Al(CH3)*": 6.0, "AlCl*": 0.7, "Al*": 0.29, "Al(CH3)Cl*": 0.28, "Al(CH3)3Cl*": 0.21}}], "atoms_still_piling_up_in_each_cycle": {"H": 0.038, "C": 0.013, "Al": 0.011}}, "simulated_window_up_to_400_°C": {"rev-vdW-DF2": "none", "r²SCAN+rVV10": "none", "optB88-vdW": "none", "RPBE": "none", "agreement": "No functional has one.", "rev-vdW-DF2, if every adsorbate crowds every other": "none", "rev-vdW-DF2, if a metal atom can join or leave the film with one halogen, as at a kink": "none"}}